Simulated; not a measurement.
{"material": "amorphous Co₆₄Fe₂₆B₁₀", "nominal_atomic_percent": {"B": 10.0, "Co": 64.0, "Fe": 26.0}, "how_its_cells_were_made": "The learned potential PET-OMat-S 1.0 cooled 4 melts of about 100 atoms (starting temperature 2600 to 2900 K) at 71 to 79 K/ps, with its pressure corrected to DFT's, to 45% of their starting temperature, and then to 300 K in a few ps. VASP, in r²SCAN at one k-point, with collinear spin from a ferromagnetic start, then relaxed each glass's atoms and volume at 0 K. So fast a quench leaves more disorder than a real glass has, and the composition may really crystallise or unmix.", "cell": "Number 4 of 4. One cell's values scatter about the glass's.", "atoms_in_the_cell": {"B": 10, "Co": 64, "Fe": 26}, "structure": {"method": "A learned potential's quench, relaxed in r²SCAN by VASP.", "cubic_cell_side_angstrom": 10.231, "positions_angstrom": {"B": [[7.67, 8.41, 7.56], [6.85, 4.36, 3.6], [0.4, 7.21, 6.19], [1.09, 4.84, 3.45], [4.41, 2.55, 9.2], [1.55, 4.21, 0.11], [1.48, 7.69, 1.53], [9.71, 2.22, 2.92], [9.04, 4.46, 7.25], [10.13, 9.89, 8.34]], "Co": [[7.76, 8.59, 2.94], [1.96, 5.61, 1.5], [7.85, 6.27, 3.36], [0.74, 0.76, 2.28], [3.53, 9.46, 9.45], [2.71, 9.68, 1.8], [1.7, 0.52, 8.39], [6.74, 8.02, 9.41], [8.02, 3.68, 9.29], [6.87, 0.33, 3.98], [4.43, 5.62, 0.82], [3.2, 9.28, 6.96], [6.23, 7.12, 1.54], [2.59, 6.94, 6.52], [9.51, 4.96, 0.78], [8.03, 0.02, 8.52], [3.4, 3.55, 0.6], [4.04, 0.96, 8.06], [9.42, 2.63, 0.93], [6.41, 2.26, 5.41], [6.43, 6.81, 7.48], [1.71, 6.6, 4.34], [1.58, 1.77, 0.19], [7.55, 2.54, 2.88], [5.91, 3.08, 0.35], [5.17, 4.16, 4.95], [5.36, 5.59, 2.98], [3.98, 6.28, 4.65], [8.93, 1.99, 4.79], [1.21, 8.66, 3.32], [1.26, 8.98, 5.69], [8.72, 6.01, 8.75], [5.8, 0.27, 9.62], [7.6, 9.38, 0.73], [3.74, 2.36, 4.61], [0.53, 6.71, 10.03], [7.64, 1.55, 0.02], [0.07, 0.83, 6.4], [9.71, 0.31, 0.12], [4.89, 7.91, 6.01], [8.62, 6.43, 6.48], [0.17, 4.09, 9.03], [7.99, 4.18, 5.25], [5.76, 9.38, 7.59], [7.29, 8.35, 5.46], [3.56, 7.34, 2.51], [6.3, 2.11, 8.18], [1.28, 9.18, 0.01], [8.38, 6.98, 0.89], [0.38, 3.27, 6.6], [8.62, 0.61, 2.26], [9.41, 8.82, 6.79], [9.21, 8.33, 9.3], [2.32, 1.68, 6.43], [5.59, 8.09, 3.7], [7.21, 4.64, 1.56], [3.32, 8.69, 4.47], [9.54, 7.65, 4.52], [8.33, 2.45, 7.04], [9.82, 8.71, 1.67], [2.99, 7.46, 0.23], [6.22, 0.83, 1.75], [2.86, 1.92, 2.52], [4.8, 4.45, 8.89]], "Fe": [[5.22, 2.99, 2.63], [4.81, 0.46, 5.75], [4.07, 1.22, 0.69], [2.35, 3.13, 8.42], [2.09, 0.49, 4.38], [6.81, 4.44, 7.3], [4.44, 5.5, 6.89], [4.98, 9.0, 1.15], [9.2, 4.23, 3.12], [7.57, 0.31, 6.27], [4.31, 7.46, 8.49], [2.61, 5.57, 9.05], [3.15, 4.42, 3.21], [9.43, 9.94, 4.32], [2.52, 4.34, 5.76], [1.36, 8.11, 8.15], [0.72, 5.61, 7.46], [10.19, 6.46, 2.54], [6.42, 6.1, 5.21], [4.51, 0.23, 3.25], [1.12, 3.39, 1.97], [1.04, 2.82, 4.31], [4.47, 2.95, 6.9], [6.61, 5.65, 9.75], [9.92, 1.87, 8.63], [10.16, 5.23, 5.15]]}}, "density": {"method": "The volume that VASP's r²SCAN gave after the learned potential's quench.", "known_error": "Against 31 measured amorphous metals it was 3% high on average, and its root-mean-square error in a change was 9%.", "g_per_cm3": 8.27}}